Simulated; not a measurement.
{"formula": "Ba8GaN2", "space_group": "C2/m", "property": "orbital make-up of the electronic states", "method": {"name": "r²SCAN+rVV10, with Löwdin's projections of the states", "program": "our DFT code", "known_error": "In our tests on 61 crystals, our DFT code and VASP agreed within 0.05 eV on a centre and 1 point on a share nine times in ten, but another choice of orbitals often changes a share by 10 to 60% of itself, and typically moves a centre by 0.1 eV, or by 0.3 for an early metal's d and 0.7 for a metal's p."}, "notes": ["Our DFT code projects the states on free atoms' orbitals, made orthogonal by Löwdin's method, and our own script averages over energy, so counts and shares are approximate.", "A shell's centre is the mean energy of the middle 80% of its filled states, over all its element's atoms, and its marks are the means around their 10% and 90% points. Its count includes its share of the bonds, so a formally empty shell has one too.", "What a shell has below the lowest energy that is counted, as in the 2s bands of N, O and F, is left out, so its count can be short.", "Energies are from the Fermi level, and states are counted down to −12 eV, or −17 for Ba 5p and Ga 4s. A shell may have gaps between its marks, so its centre is a mean and needn't be a level. Weight in a distant band can pull a mark far out, and the centre too.", "Densities of states are of both spins, and are converged to about 5%, except beside narrow peaks and in dips. Those at the Fermi level are averaged over about 0.1 eV, so beside a steep edge they take in its tail.", "The rest of the states lies in shells that aren't named, such as most elements' outer s, or in no orbital, as between the atoms. Most metals' empty p shells aren't projected on, so their neighbours' counts and shares take in part of that weight.", "The empty d shell of Ba is projected on for the shares, and not for the counts.", "The d shell of Ba is wide enough to take in part of the neighbours' states, so its weight at the Fermi level can be too high.", "These states are calculated without spin–orbit coupling, which would split Ba 5p."], "caution": "The crystal's structure or ground state is in some doubt; see the notes after the results.", "values": {"filled_shells": {"Ba 5p": {"electrons_per_atom": 6.0, "centre_eV": -14.12, "lower_mark_eV": -14.7, "upper_mark_eV": -13.4}, "Ga 4s": {"electrons_per_atom": 1.8, "centre_eV": -5.47, "lower_mark_eV": -6.1, "upper_mark_eV": -4.0}, "Ga 4p": {"electrons_per_atom": 3.0, "centre_eV": -0.7, "lower_mark_eV": -1.4, "upper_mark_eV": -0.2}, "N 2p": {"electrons_per_atom": 4.7, "centre_eV": -2.02, "lower_mark_eV": -2.2, "upper_mark_eV": -1.6}}, "states_at_the_fermi_level_per_eV_per_atom": 0.37, "mean_states_per_eV_per_atom_in_ranges_from_the_fermi_level": {"−1.5 to 0 eV": 0.63, "−0.3 to 0 eV": 0.59, "0 to 0.3 eV": 0.53, "0 to 1.5 eV": 1.15}, "shares_at_the_fermi_level_percent": {"Ba 5d": 54, "Ga 4p": 16, "N 2p": 3, "the rest": 27}, "states_at_the_fermi_level_per_eV_per_atom_of_its_element": {"Ba 5d": 0.28, "Ga 4s": 0.006, "Ga 4p": 0.64, "N 2p": 0.061}}, "structure": {"cell": {"a": 15.927, "b": 10.151, "c": 7.028, "beta": 94.64}, "sites": [["Ba", "4i", 0.1813, 0, 0.2751], ["Ba", "4i", 0.3386, 0, 0.7608], ["Ba", "8j", 0.1111, 0.1976, 0.7346], ["Ga", "2a", 0, 0, 0], ["N", "4i", 0.192, 0, 0.6329]], "relaxed_in": "r²SCAN+rVV10", "starting_structure": "a calculated one from the Alexandria database"}, "ground_state": {"method": "r²SCAN+rVV10", "program": "our DFT code", "energy_above_hull_meV_per_atom": 86, "magnetic_order": "antiferromagnetic"}, "notes_on_the_results": {"notes": ["Within 1.5 eV of the Fermi level the density of states, per eV and atom and averaged over about 0.1 eV, is highest (1.62) at +0.90 eV. Within 1.5 eV of the Fermi level it is lowest (0.29) at −1.15 eV.", "The remaining notes are on the crystal's structure and ground state.", "DFT often gives a metal weak moments that the real one lacks, so this one's may not be real."]}, "run_times": {"this_property": ["Our DFT code, r²SCAN+rVV10 single point with density of states, 2 runs (22 atoms, 48 k-points, 320-point k-mesh for the density of states, spin-polarised): 11 to 12 min each on 16 vCPUs (AMD EPYC).", "Of these, the runs added for the analysis of the shells (methods run: r²SCAN+rVV10) used 2.8 vCPU-hours.", "Of these, the runs added for the analysis of the Fermi level (methods run: r²SCAN+rVV10) used 3.1 vCPU-hours.", "A calculation may also rest on runs that weren't added for it."]}}